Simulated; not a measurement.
{"formula": "BaGe4O9", "space_group": "P321", "property": "Raman spectrum", "method": {"name": "harmonic modes at Γ, from force constants, Born charges and Raman tensors by perturbation theory in r²SCAN, with Placzek's formula for a powder's areas at 532 nm and 300 K, off resonance", "program": "The DFT code, with our own scripts for the modes, their symmetries and their areas", "known_error": "In our tests on 40 insulators, half of 110 measured Raman lines were met within 1.4%, and nine in ten within 7%; the line of largest area was the one that is measured strongest in 8 of 10 crystals (whose spectra we took from memory), and no efficiency was set against a measured one."}, "notes": ["Strongest means of largest area. Widths aren't calculated, and a narrow line may stand taller.", "Only a few kinds of bond are examined in naming a mode's motion, so it may also stretch others.", "Polar modes are given at their transverse frequencies, with only the Raman area that is scattered within about 15 cm⁻¹ of those. Their longitudinal and oblique waves scatter at other frequencies, and are left out of the lines, the total and the shares.", "Stability away from Γ wasn't calculated.", "The remaining notes are on the crystal's structure and ground state.", "The gap in r²SCAN is typically 20 to 30% too narrow, by our tests."], "structure": {"cell": {"a": 11.649, "c": 4.755}, "sites": [["Ba", "3e", 0.332, 0, 0], ["Ge", "1a", 0, 0, 0], ["Ge", "2d", "1/3", "2/3", 0.1011], ["Ge", "3f", 0.821, 0, 0.5], ["Ge", "6g", 0.1498, 0.6625, 0.5916], ["O", "3f", 0.5179, 0, 0.5], ["O", "6g", 0.0636, 0.1519, 0.2352], ["O", "6g", 0.1115, 0.7868, 0.6916], ["O", "6g", 0.182, 0.5885, 0.8753], ["O", "6g", 0.2501, 0.5137, 0.3256]], "relaxed_in": "r²SCAN", "starting_structure": "a calculated one from the Materials Project"}, "values": {"lines_allowed_by_symmetry": 60, "strongest_line_cm-1": 539, "strongest_line_percent_of_area": 21, "strongest_line_efficiency_1e-9_per_cm_per_sr": 72, "total_efficiency_1e-9_per_cm_per_sr": 340, "lines": [{"frequency_cm-1": 52, "symmetry": "E", "area_percent_of_strongest": "<1", "kinetic_energy_and_motion": "Ba 98%"}, {"frequency_cm-1": 77, "symmetry": "E", "area_percent_of_strongest": 8, "kinetic_energy_and_motion": "Ge 45%, Ba 37%, O 18%"}, {"frequency_cm-1": 84, "symmetry": "A1", "area_percent_of_strongest": 9, "kinetic_energy_and_motion": "O 49%, Ge 48%"}, {"frequency_cm-1": 89, "symmetry": "A1", "area_percent_of_strongest": 3, "kinetic_energy_and_motion": "Ba 48%, Ge 36%, O 16%"}, {"frequency_cm-1": 89, "symmetry": "E", "area_percent_of_strongest": 4, "kinetic_energy_and_motion": "Ge 49%, Ba 32%, O 19%"}, {"frequency_cm-1": 107, "symmetry": "E", "area_percent_of_strongest": 14, "kinetic_energy_and_motion": "Ba 60%, Ge 25%"}, {"frequency_cm-1": 118, "symmetry": "E", "area_percent_of_strongest": "<1", "kinetic_energy_and_motion": "Ge 35%, Ba 33%, O 32%"}, {"frequency_cm-1": 128, "symmetry": "A1", "area_percent_of_strongest": 3, "kinetic_energy_and_motion": "Ba 46%, O 29%, Ge 25%"}, {"frequency_cm-1": 143, "symmetry": "E", "area_percent_of_strongest": 13, "kinetic_energy_and_motion": "Ge 54%, O 45%"}, {"frequency_cm-1": 153, "symmetry": "E", "area_percent_of_strongest": 1, "kinetic_energy_and_motion": "Ge 51%, O 48%"}, {"frequency_cm-1": 160, "symmetry": "E", "area_percent_of_strongest": 4, "kinetic_energy_and_motion": "O 47%, Ge 47%"}, {"frequency_cm-1": 167, "symmetry": "A1", "area_percent_of_strongest": "<1", "kinetic_energy_and_motion": "O 59%, Ge 40%"}, {"frequency_cm-1": 172, "symmetry": "E", "area_percent_of_strongest": 6, "kinetic_energy_and_motion": "Ge 51%, O 48%"}, {"frequency_cm-1": 181, "symmetry": "E", "area_percent_of_strongest": 2, "kinetic_energy_and_motion": "O 72%, Ge 27%"}, {"frequency_cm-1": 191, "symmetry": "E", "area_percent_of_strongest": 3, "kinetic_energy_and_motion": "Ge 52%, O 48%"}, {"frequency_cm-1": 198, "symmetry": "E", "area_percent_of_strongest": 3, "kinetic_energy_and_motion": "O 50%, Ge 49%"}, {"frequency_cm-1": 203, "symmetry": "A1", "area_percent_of_strongest": "<1", "kinetic_energy_and_motion": "Ge 56%, O 42%"}, {"frequency_cm-1": 217, "symmetry": "E", "area_percent_of_strongest": 2, "kinetic_energy_and_motion": "O 70%, Ge 29%"}, {"frequency_cm-1": 220, "symmetry": "E", "area_percent_of_strongest": 3, "kinetic_energy_and_motion": "Ge 51%, O 48%"}, {"frequency_cm-1": 245, "symmetry": "E", "area_percent_of_strongest": 5, "kinetic_energy_and_motion": "O 61%, Ge 39%"}, {"frequency_cm-1": 258, "symmetry": "E", "area_percent_of_strongest": 2, "kinetic_energy_and_motion": "Ge 50%, O 49%"}, {"frequency_cm-1": 259, "symmetry": "A1", "area_percent_of_strongest": 15, "kinetic_energy_and_motion": "O 70%, Ge 30%"}, {"frequency_cm-1": 288, "symmetry": "A1", "area_percent_of_strongest": 19, "kinetic_energy_and_motion": "O 60%, Ge 40%"}, {"frequency_cm-1": 297, "symmetry": "E", "area_percent_of_strongest": 2, "kinetic_energy_and_motion": "O 53%, Ge 47%"}, {"frequency_cm-1": 306, "symmetry": "E", "area_percent_of_strongest": 1, "kinetic_energy_and_motion": "O 66%, Ge 34%"}, {"frequency_cm-1": 318, "symmetry": "E", "area_percent_of_strongest": 2, "kinetic_energy_and_motion": "O 53%, Ge 47%"}, {"frequency_cm-1": 344, "symmetry": "E", "area_percent_of_strongest": 2, "kinetic_energy_and_motion": "O 68%, Ge 32%"}, {"frequency_cm-1": 344, "symmetry": "A1", "area_percent_of_strongest": "<1", "kinetic_energy_and_motion": "Ge 74%, O 26%"}, {"frequency_cm-1": 349, "symmetry": "E", "area_percent_of_strongest": "<1", "kinetic_energy_and_motion": "O 50%, Ge 50%"}, {"frequency_cm-1": 352, "symmetry": "E", "area_percent_of_strongest": "<1", "kinetic_energy_and_motion": "O 68%, Ge 32%"}, {"frequency_cm-1": 378, "symmetry": "E", "area_percent_of_strongest": 2, "kinetic_energy_and_motion": "O 79%, Ge 20%"}, {"frequency_cm-1": 389, "symmetry": "A1", "area_percent_of_strongest": 1, "kinetic_energy_and_motion": "O 82%, Ge 18%"}, {"frequency_cm-1": 418, "symmetry": "A1", "area_percent_of_strongest": 8, "kinetic_energy_and_motion": "O 65%, Ge 35%"}, {"frequency_cm-1": 445, "symmetry": "E", "area_percent_of_strongest": 6, "kinetic_energy_and_motion": "O 98%; stretches Ge–O"}, {"frequency_cm-1": 476, "symmetry": "E", "area_percent_of_strongest": 4, "kinetic_energy_and_motion": "O 96%"}, {"frequency_cm-1": 480, "symmetry": "E", "area_percent_of_strongest": "<1", "kinetic_energy_and_motion": "O 93%"}, {"frequency_cm-1": 497, "symmetry": "E", "area_percent_of_strongest": "<1", "kinetic_energy_and_motion": "O 80%, Ge 20%; stretches Ge–O"}, {"frequency_cm-1": 512, "symmetry": "E", "area_percent_of_strongest": 2, "kinetic_energy_and_motion": "O 84%, Ge 16%; stretches Ge–O"}, {"frequency_cm-1": 517, "symmetry": "A1", "area_percent_of_strongest": 29, "kinetic_energy_and_motion": "O 81%, Ge 19%"}, {"frequency_cm-1": 526, "symmetry": "E", "area_percent_of_strongest": "<1", "kinetic_energy_and_motion": "O 79%, Ge 21%; stretches Ge–O"}, {"frequency_cm-1": 539, "symmetry": "A1", "area_percent_of_strongest": 100, "kinetic_energy_and_motion": "O 84%, Ge 16%"}, {"frequency_cm-1": 545, "symmetry": "E", "area_percent_of_strongest": 7, "kinetic_energy_and_motion": "O 83%, Ge 17%; stretches Ge–O"}, {"frequency_cm-1": 545, "symmetry": "A1", "area_percent_of_strongest": 16, "kinetic_energy_and_motion": "O 97%"}, {"frequency_cm-1": 553, "symmetry": "A1", "area_percent_of_strongest": 55, "kinetic_energy_and_motion": "O 97%"}, {"frequency_cm-1": 559, "symmetry": "E", "area_percent_of_strongest": 3, "kinetic_energy_and_motion": "O 68%, Ge 32%; stretches Ge–O"}, {"frequency_cm-1": 571, "symmetry": "A1", "area_percent_of_strongest": 50, "kinetic_energy_and_motion": "O 77%, Ge 23%; stretches Ge–O"}, {"frequency_cm-1": 616, "symmetry": "E", "area_percent_of_strongest": 1, "kinetic_energy_and_motion": "O 78%, Ge 22%; stretches Ge–O"}, {"frequency_cm-1": 705, "symmetry": "E", "area_percent_of_strongest": 1, "kinetic_energy_and_motion": "O 87%; stretches Ge–O"}, {"frequency_cm-1": 730, "symmetry": "E", "area_percent_of_strongest": "<1", "kinetic_energy_and_motion": "O 89%; stretches Ge–O"}, {"frequency_cm-1": 767, "symmetry": "A1", "area_percent_of_strongest": 3, "kinetic_energy_and_motion": "O 85%, Ge 15%; stretches Ge–O"}, {"frequency_cm-1": 769, "symmetry": "E", "area_percent_of_strongest": "<1", "kinetic_energy_and_motion": "O 90%; stretches Ge–O"}, {"frequency_cm-1": 783, "symmetry": "E", "area_percent_of_strongest": 2, "kinetic_energy_and_motion": "O 86%; stretches Ge–O"}, {"frequency_cm-1": 804, "symmetry": "E", "area_percent_of_strongest": 6, "kinetic_energy_and_motion": "O 92%; stretches Ge–O"}, {"frequency_cm-1": 807, "symmetry": "A1", "area_percent_of_strongest": 15, "kinetic_energy_and_motion": "O 94%; stretches Ge–O"}, {"frequency_cm-1": 808, "symmetry": "E", "area_percent_of_strongest": 5, "kinetic_energy_and_motion": "O 88%; stretches Ge–O"}, {"frequency_cm-1": 830, "symmetry": "E", "area_percent_of_strongest": 2, "kinetic_energy_and_motion": "O 89%; stretches Ge–O"}, {"frequency_cm-1": 844, "symmetry": "E", "area_percent_of_strongest": 2, "kinetic_energy_and_motion": "O 94%; stretches Ge–O"}, {"frequency_cm-1": 854, "symmetry": "A1", "area_percent_of_strongest": "<1", "kinetic_energy_and_motion": "O 90%; stretches Ge–O"}, {"frequency_cm-1": 865, "symmetry": "A1", "area_percent_of_strongest": 24, "kinetic_energy_and_motion": "O 95%; stretches Ge–O"}, {"frequency_cm-1": 891, "symmetry": "E", "area_percent_of_strongest": "<1", "kinetic_energy_and_motion": "O 94%; stretches Ge–O"}], "optical_modes_by_where_symmetry_allows_them": {"Raman": "19A1", "infrared": "22A2", "Raman and infrared": "41E"}, "mean_electronic_permittivity": 3.24}, "ground_state": {"method": "r²SCAN", "program": "dft", "energy_above_hull_meV_per_atom": 0, "magnetic_order": "none"}, "notes_on_the_results": {"notes": ["In the vibration at 539 cm⁻¹, with the largest move of an atom taken as 0.1 Å, the first-order changes of length include −0.01 to +0.07 Å for Ge–O (1.74 to 1.90 Å long, and changing most at 1.79) and −0.09 to 0.00 Å for Ba–O (2.73 to 3.22 Å long, and changing most at 2.92).", "For the three strongest lines, the sites with at least 15% of the kinetic energy are: O3 (75%) in the A1 line at 539 cm⁻¹; O2 (83%) in the A1 line at 553 cm⁻¹; O4 (46%), O1 (19%) and Ge4 (19%) in the A1 line at 571 cm⁻¹. An element's sites are numbered in the structure's order.", "The remaining notes are on the crystal's structure and ground state.", "The crystal's relaxation began in space group P3 with 42 atoms in the primitive cell, and ended within 0.03 Å of the higher symmetry of space group P321."]}, "run_times": {"this_property": ["r²SCAN DFPT Γ-point phonons, permittivity and Born charges with their ground state (42 atoms, 20 k-points, further k-points of its own for the field's response): 5.1 min on 16 vCPUs (AMD EPYC).", "r²SCAN DFPT Raman tensors and χ⁽²⁾ with their ground state (42 atoms, 6 k-points, 54-point k-mesh for the density and further k-points of its own for the field's response): 6.2 min on 16 vCPUs (AMD EPYC).", "Together these used 3.0 vCPU-hours."]}}